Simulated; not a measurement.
{"material": "amorphous Ta₀.₉Nb₀.₁O₂.₅ on Si", "family": "amorphous insulators on silicon, germanium and other cubic channels", "design": {"channel": "Si", "host": "Ta", "guest": "Nb", "share": 0.1, "nitrogen": 0}, "what": "one periodic stack of amorphous Ta₀.₉Nb₀.₁O₂.₅ and Si(001), with two interfaces", "formula": "Nb3Ta27O91Si88", "method": "A stack is periodic, with two abrupt interfaces on Si(001), and has no native oxide, interlayer, hydrogen or fixed charge. The insulator has just enough extra anions to take the electrons of the faces' cut bonds. The insulator was melted and quenched between the faces by the learned potential PET-MAD, with every mass set to 25 u, under restraints that keep the channel whole, its back bonds free of anions, the anions apart and the film unpolarised. Then r²SCAN relaxed it for up to about eight steps at one k-point, with the channel's inner planes held, and lined up the two sides by the potentials at their atoms. The insulator's edges are medians over 6 cells of the glass alone, which PET-MAD quenched and r²SCAN relaxed. They are from PBE0 with 1/ε∞ of exact exchange, in one snapshot of PET-MAD's zero-point and 300 K vibrations. The channel's edges are HSE06's at r²SCAN's lattice, with the valence edge raised as spin–orbit coupling raises r²SCAN's. The code is our DFT code, but for the channel's lattice and spin–orbit shift and the glass's ε∞, which are VASP's.", "check_against_measurements": {"summary": "This method failed its check, against internal photoemission from one group on 12 channels and photoemission from seven groups on silicon. Between channels, a change in the insulator's conduction edge over the channel's valence edge was 0.68 eV off (root mean square), where 0.5 was allowed and predicting no change gives 0.70. A change of insulator was 0.69 eV off for electrons, against 0.64, and 0.87 for holes, against 0.92. Without silica, both were about twice as far off as predicting no change. Against internal photoemission, the conduction edges of insulators other than silica lay 0.5 eV too low on silicon, on average, and 0.5 eV too high on germanium. Barriers for holes were 0.7 eV too high on average, and Al₂O₃'s and HfO₂'s on silicon 0.9 to 2.3 eV too high. Nine of the alloy channels weren't compared, SiGe among them. The channel's gap, which the barrier for electrons subtracts, is unchecked, as are the density, the permittivity and the bonds.", "properties": {}}, "caveats": ["The potential feels no long-range field, and it sets where the ions near the interface end up, and so the interface's dipole. Melting eight pairs again in r²SCAN moved their mean barriers by up to 0.7 eV, and the standard errors leave that out.", "A stack has a gap if r²SCAN gives it over 0.3 eV at its one k-point. The others are averaged in, and the mean is unsound if they are the majority.", "By our own rule, a cell is partly crystallised if its cations' strongest Bragg peak is over half a perfect crystal's. Glassy ones have 0.15 to 0.4 of it, and some lie between.", "The hybrid's gaps of these glasses can miss those of real films by about 2 eV either way. Silica's is 9.9 eV against a measured 8.9 (Afanas'ev and Stesmans, 2000)."], "against_photoemission": "This very pair wasn't compared. In the check's Ta₂O₅ on Si, the barrier for holes is 0.53 eV above one group's measured value. This design may miss by another amount.", "this_stack": {"electron_barrier_ev": -0.015, "hole_barrier_ev": 4.348, "r2scan_gap_at_one_k_point_ev": 0.225}, "mean_of_all_stacks": {"electron_barrier_ev": 0.449, "hole_barrier_ev": 3.884, "percent_with_a_gap": 70.0}, "partly_crystallised": false, "strongest_bragg_peak_of_the_cations": 0.327, "mean_atom_of_the_channel_faces": {"bonds_to_insulator_anions": 2.062, "bonds_to_insulator_cations": 0.0, "bonds_along_the_face": 0.0, "share_with_under_four_bonds": 0.0}, "largest_force_left_ev_angstrom": 1.14, "quench_ps": 13.8, "structure_from_learned_potential": {"lattice_angstrom": [[10.88, 0.0, 0.0], [0.0, 10.88, 0.0], [0.0, 0.0, 31.22]], "sites_fractional": [["Si", 0.9742, 0.96, 0.4354], ["Si", 0.2698, 0.2726, 0.4391], ["Si", 0.045, 0.5482, 0.4366], ["Si", 0.249, 0.7445, 0.4236], ["Si", 0.4486, 0.9489, 0.4396], ["Si", 0.7453, 0.2331, 0.4384], ["Si", 0.473, 0.4779, 0.4333], ["Si", 0.767, 0.7576, 0.4497], ["Si", 0.1268, 0.3801, 0.3952], ["Si", 0.3689, 0.1166, 0.3964], ["Si", 0.1161, 0.8722, 0.3872], ["Si", 0.3768, 0.6151, 0.3859], ["Si", 0.6234, 0.3659, 0.3945], ["Si", 0.8763, 0.1182, 0.3941], ["Si", 0.6203, 0.8643, 0.3976], ["Si", 0.8765, 0.6305, 0.3946], ["Si", 0.0006, 0.2498, 0.3512], ["Si", 0.2465, 0.0024, 0.3485], ["Si", 0.993, 0.7451, 0.3464], ["Si", 0.2452, 0.494, 0.3464], ["Si", 0.4965, 0.2427, 0.3505], ["Si", 0.7433, 0.9955, 0.3511], ["Si", 0.5039, 0.7495, 0.3481], ["Si", 0.7503, 0.498, 0.3515], ["Si", 0.125, 0.125, 0.3049], ["Si", 0.375, 0.375, 0.3049], ["Si", 0.125, 0.625, 0.3049], ["Si", 0.375, 0.875, 0.3049], ["Si", 0.625, 0.125, 0.3049], ["Si", 0.875, 0.375, 0.3049], ["Si", 0.625, 0.625, 0.3049], ["Si", 0.875, 0.875, 0.3049], ["Si", 0.0, 0.0, 0.2614], ["Si", 0.25, 0.25, 0.2614], ["Si", 0.0, 0.5, 0.2614], ["Si", 0.25, 0.75, 0.2614], ["Si", 0.5, 0.0, 0.2614], ["Si", 0.75, 0.25, 0.2614], ["Si", 0.5, 0.5, 0.2614], ["Si", 0.75, 0.75, 0.2614], ["Si", 0.125, 0.375, 0.2178], ["Si", 0.375, 0.125, 0.2178], ["Si", 0.125, 0.875, 0.2178], ["Si", 0.375, 0.625, 0.2178], ["Si", 0.625, 0.375, 0.2178], ["Si", 0.875, 0.125, 0.2178], ["Si", 0.625, 0.875, 0.2178], ["Si", 0.875, 0.625, 0.2178], ["Si", 0.0, 0.25, 0.1742], ["Si", 0.25, 0.0, 0.1742], ["Si", 0.0, 0.75, 0.1742], ["Si", 0.25, 0.5, 0.1742], ["Si", 0.5, 0.25, 0.1742], ["Si", 0.75, 0.0, 0.1742], ["Si", 0.5, 0.75, 0.1742], ["Si", 0.75, 0.5, 0.1742], ["Si", 0.125, 0.125, 0.1307], ["Si", 0.375, 0.375, 0.1307], ["Si", 0.125, 0.625, 0.1307], ["Si", 0.375, 0.875, 0.1307], ["Si", 0.625, 0.125, 0.1307], ["Si", 0.875, 0.375, 0.1307], ["Si", 0.625, 0.625, 0.1307], ["Si", 0.875, 0.875, 0.1307], ["Si", 0.9943, 0.0045, 0.0855], ["Si", 0.2396, 0.2605, 0.0874], ["Si", 0.9976, 0.4966, 0.0837], ["Si", 0.2447, 0.7594, 0.0891], ["Si", 0.5034, 0.995, 0.0876], ["Si", 0.7483, 0.2534, 0.0868], ["Si", 0.499, 0.4988, 0.0888], ["Si", 0.7503, 0.7555, 0.0851], ["Si", 0.1153, 0.3679, 0.035], ["Si", 0.3728, 0.1307, 0.0526], ["Si", 0.1233, 0.8793, 0.0425], ["Si", 0.3744, 0.6329, 0.0508], ["Si", 0.6192, 0.3772, 0.0431], ["Si", 0.8741, 0.1367, 0.0429], ["Si", 0.6287, 0.8812, 0.0387], ["Si", 0.8775, 0.6319, 0.0411], ["Si", 0.0842, 0.2426, 0.9657], ["Si", 0.2409, 0.0301, 0.0074], ["Si", 0.0254, 0.7355, 0.9968], ["Si", 0.2332, 0.5347, 0.0073], ["Si", 0.5016, 0.2281, 0.0047], ["Si", 0.7279, 0.0443, 0.9973], ["Si", 0.5162, 0.722, 0.0036], ["Si", 0.7279, 0.524, 0.0026], ["O", 0.3473, 0.9761, 0.6346], ["O", 0.5223, 0.1421, 0.6437], ["O", 0.7149, 0.4131, 0.7608], ["Ta", 0.6902, 0.7582, 0.7164], ["Nb", 0.1316, 0.5311, 0.8484], ["Ta", 0.1932, 0.9282, 0.6159], ["O", 0.6231, 0.6563, 0.7653], ["O", 0.504, 0.7789, 0.6263], ["Ta", 0.0999, 0.9613, 0.7234], ["O", 0.7785, 0.4994, 0.6347], ["O", 0.5279, 0.9847, 0.7967], ["O", 0.2116, 0.3904, 0.8165], ["Ta", 0.3872, 0.6663, 0.5971], ["Ta", 0.8491, 0.115, 0.9013], ["O", 0.3238, 0.3219, 0.6592], ["O", 0.9921, 0.1632, 0.5495], ["O", 0.3543, 0.1656, 0.8043], ["Ta", 0.423, 0.3198, 0.8103], ["O", 0.9672, 0.2078, 0.9346], ["O", 0.042, 0.6839, 0.8652], ["O", 0.8884, 0.2091, 0.8414], ["O", 0.5895, 0.3729, 0.6878], ["O", 0.7291, 0.1463, 0.7629], ["O", 0.3256, 0.5023, 0.9679], ["Ta", 0.5408, 0.9645, 0.6286], ["O", 0.677, 0.4818, 0.531], ["O", 0.4321, 0.3755, 0.7467], ["Ta", 0.9471, 0.689, 0.7743], ["Ta", 0.6177, 0.0202, 0.7484], ["Ta", 0.0625, 0.2823, 0.8157], ["O", 0.5823, 0.9082, 0.6985], ["O", 0.5418, 0.9716, 0.5712], ["O", 0.7413, 0.4279, 0.8432], ["O", 0.3432, 0.9929, 0.9695], ["O", 0.655, 0.7929, 0.4866], ["O", 0.5516, 0.9288, 0.9142], ["Ta", 0.0066, 0.2154, 0.7212], ["Ta", 0.5745, 0.4869, 0.7402], ["Ta", 0.2558, 0.02, 0.8213], ["O", 0.4384, 0.7539, 0.9592], ["O", 0.4118, 0.2582, 0.9639], ["O", 0.2078, 0.022, 0.5614], ["Ta", 0.5831, 0.9362, 0.8544], ["O", 0.9077, 0.4226, 0.5626], ["Nb", 0.6886, 0.421, 0.9081], ["O", 0.9241, 0.3066, 0.7728], ["O", 0.724, 0.9949, 0.6273], ["O", 0.0053, 0.9747, 0.6084], ["O", 0.7778, 0.0276, 0.5428], ["O", 0.1349, 0.8746, 0.6739], ["O", 0.1508, 0.8983, 0.8422], ["O", 0.4554, 0.6905, 0.5431], ["O", 0.2898, 0.5996, 0.6556], ["O", 0.7377, 0.8846, 0.756], ["O", 0.8278, 0.661, 0.8163], ["O", 0.995, 0.5, 0.4827], ["O", 0.1539, 0.6495, 0.4492], ["Ta", 0.8384, 0.4608, 0.5088], ["O", 0.291, 0.5111, 0.5792], ["O", 0.9511, 0.0571, 0.7376], ["O", 0.569, 0.2103, 0.541], ["O", 0.9318, 0.319, 0.6815], ["O", 0.2076, 0.2226, 0.4849], ["O", 0.6089, 0.1332, 0.9891], ["O", 0.8146, 0.3238, 0.4738], ["Ta", 0.384, 0.8864, 0.9269], ["O", 0.4941, 0.1334, 0.7272], ["O", 0.1354, 0.2553, 0.7588], ["Ta", 0.6632, 0.6007, 0.8289], ["O", 0.6219, 0.6242, 0.9891], ["O", 0.0752, 0.5828, 0.7863], ["O", 0.1849, 0.3094, 0.9339], ["O", 0.5093, 0.5456, 0.6143], ["O", 0.1297, 0.6296, 0.9882], ["O", 0.6926, 0.6866, 0.5729], ["Ta", 0.0598, 0.8354, 0.8936], ["O", 0.39, 0.3297, 0.869], ["O", 0.7865, 0.0278, 0.9493], ["O", 0.0146, 0.4114, 0.8577], ["O", 0.6771, 0.1254, 0.4646], ["O", 0.9927, 0.7906, 0.9493], ["O", 0.0526, 0.0056, 0.4782], ["Ta", 0.6587, 0.6294, 0.6276], ["O", 0.73, 0.2508, 0.9051], ["O", 0.7437, 0.7574, 0.6587], ["O", 0.9588, 0.9757, 0.8879], ["O", 0.2404, 0.7781, 0.5947], ["O", 0.8495, 0.6648, 0.7269], ["O", 0.3414, 0.8418, 0.4486], ["O", 0.4717, 0.0051, 0.4868], ["O", 0.1356, 0.1396, 0.8385], ["Ta", 0.8568, 0.0576, 0.594], ["O", 0.8755, 0.8618, 0.4556], ["O", 0.1221, 0.1168, 0.69], ["O", 0.6119, 0.7761, 0.8405], ["O", 0.7808, 0.4654, 0.9572], ["O", 0.5322, 0.421, 0.9253], ["Ta", 0.3455, 0.3794, 0.9261], ["O", 0.0229, 0.8371, 0.7596], ["O", 0.5231, 0.4979, 0.8071], ["Ta", 0.1203, 0.1072, 0.5196], ["Ta", 0.6092, 0.0699, 0.5196], ["O", 0.7869, 0.6248, 0.4833], ["O", 0.3829, 0.9583, 0.8623], ["Ta", 0.9003, 0.3838, 0.6229], ["O", 0.2203, 0.8323, 0.9171], ["O", 0.3742, 0.3756, 0.4517], ["O", 0.069, 0.4388, 0.6291], ["O", 0.8396, 0.2241, 0.6122], ["O", 0.5919, 0.6104, 0.6928], ["O", 0.6589, 0.5948, 0.888], ["O", 0.2329, 0.9767, 0.7624], ["Nb", 0.2411, 0.458, 0.632], ["Ta", 0.7595, 0.2809, 0.8037], ["O", 0.5254, 0.5643, 0.4714], ["Ta", 0.4705, 0.2543, 0.6845], ["Ta", 0.6122, 0.6448, 0.5167], ["O", 0.2543, 0.5248, 0.8871], ["O", 0.5839, 0.2586, 0.8159], ["O", 0.1396, 0.1109, 0.9811], ["O", 0.7235, 0.0275, 0.8601]]}, "structure_after_r2scan": {"lattice_angstrom": [[10.88, 0.0, 0.0], [0.0, 10.88, 0.0], [0.0, 0.0, 31.22]], "sites_fractional": [["Si", 0.9855, 0.9673, 0.4314], ["Si", 0.2755, 0.2783, 0.4368], ["Si", 0.0526, 0.5445, 0.4384], ["Si", 0.2523, 0.7459, 0.4246], ["Si", 0.4509, 0.9539, 0.4391], ["Si", 0.7562, 0.2333, 0.4364], ["Si", 0.4859, 0.4746, 0.434], ["Si", 0.7641, 0.7835, 0.4362], ["Si", 0.1329, 0.3857, 0.3939], ["Si", 0.3699, 0.1189, 0.3965], ["Si", 0.1224, 0.8697, 0.3856], ["Si", 0.3856, 0.6176, 0.3889], ["Si", 0.6296, 0.3638, 0.3938], ["Si", 0.8872, 0.1249, 0.3919], ["Si", 0.6167, 0.8805, 0.3936], ["Si", 0.8785, 0.6286, 0.3985], ["Si", 0.0069, 0.2556, 0.3494], ["Si", 0.2492, 0.0039, 0.3479], ["Si", 0.9922, 0.7432, 0.3471], ["Si", 0.2536, 0.5005, 0.3467], ["Si", 0.4983, 0.2435, 0.3501], ["Si", 0.749, 0.0033, 0.3495], ["Si", 0.5049, 0.7511, 0.3477], ["Si", 0.7533, 0.4999, 0.3518], ["Si", 0.125, 0.125, 0.3049], ["Si", 0.375, 0.375, 0.3049], ["Si", 0.125, 0.625, 0.3049], ["Si", 0.375, 0.875, 0.3049], ["Si", 0.625, 0.125, 0.3049], ["Si", 0.875, 0.375, 0.3049], ["Si", 0.625, 0.625, 0.3049], ["Si", 0.875, 0.875, 0.3049], ["Si", 0.0, 0.0, 0.2614], ["Si", 0.25, 0.25, 0.2614], ["Si", 0.0, 0.5, 0.2614], ["Si", 0.25, 0.75, 0.2614], ["Si", 0.5, 0.0, 0.2614], ["Si", 0.75, 0.25, 0.2614], ["Si", 0.5, 0.5, 0.2614], ["Si", 0.75, 0.75, 0.2614], ["Si", 0.125, 0.375, 0.2178], ["Si", 0.375, 0.125, 0.2178], ["Si", 0.125, 0.875, 0.2178], ["Si", 0.375, 0.625, 0.2178], ["Si", 0.625, 0.375, 0.2178], ["Si", 0.875, 0.125, 0.2178], ["Si", 0.625, 0.875, 0.2178], ["Si", 0.875, 0.625, 0.2178], ["Si", 0.0, 0.25, 0.1742], ["Si", 0.25, 0.0, 0.1742], ["Si", 0.0, 0.75, 0.1742], ["Si", 0.25, 0.5, 0.1742], ["Si", 0.5, 0.25, 0.1742], ["Si", 0.75, 0.0, 0.1742], ["Si", 0.5, 0.75, 0.1742], ["Si", 0.75, 0.5, 0.1742], ["Si", 0.125, 0.125, 0.1307], ["Si", 0.375, 0.375, 0.1307], ["Si", 0.125, 0.625, 0.1307], ["Si", 0.375, 0.875, 0.1307], ["Si", 0.625, 0.125, 0.1307], ["Si", 0.875, 0.375, 0.1307], ["Si", 0.625, 0.625, 0.1307], ["Si", 0.875, 0.875, 0.1307], ["Si", 0.9919, 0.0068, 0.0851], ["Si", 0.2417, 0.2595, 0.0871], ["Si", 0.9998, 0.4971, 0.083], ["Si", 0.2455, 0.7591, 0.0884], ["Si", 0.5044, 0.9953, 0.0877], ["Si", 0.7504, 0.25, 0.0871], ["Si", 0.499, 0.4995, 0.0889], ["Si", 0.7519, 0.7554, 0.0852], ["Si", 0.1238, 0.3722, 0.0343], ["Si", 0.3782, 0.1339, 0.0518], ["Si", 0.1249, 0.8826, 0.0417], ["Si", 0.3796, 0.6364, 0.0499], ["Si", 0.6226, 0.3786, 0.0442], ["Si", 0.8888, 0.152, 0.0411], ["Si", 0.6336, 0.8851, 0.0388], ["Si", 0.8836, 0.6366, 0.0404], ["Si", 0.0952, 0.252, 0.9679], ["Si", 0.2451, 0.0331, 0.0074], ["Si", 0.0354, 0.7368, 0.9945], ["Si", 0.2432, 0.5363, 0.006], ["Si", 0.5085, 0.2327, 0.004], ["Si", 0.7354, 0.0519, 0.002], ["Si", 0.5238, 0.7263, 0.0041], ["Si", 0.7314, 0.5267, 0.005], ["O", 0.3796, 0.9877, 0.6309], ["O", 0.5625, 0.1469, 0.6428], ["O", 0.7458, 0.4271, 0.7615], ["Ta", 0.7279, 0.7671, 0.7182], ["Nb", 0.1417, 0.5393, 0.8448], ["Ta", 0.2283, 0.935, 0.6122], ["O", 0.6465, 0.6686, 0.7656], ["O", 0.5389, 0.7861, 0.6269], ["Ta", 0.1348, 0.9838, 0.7234], ["O", 0.8122, 0.5049, 0.6367], ["O", 0.5648, 0.0028, 0.7955], ["O", 0.2068, 0.398, 0.8117], ["Ta", 0.4235, 0.6669, 0.5957], ["Ta", 0.8575, 0.1219, 0.9063], ["O", 0.3599, 0.3241, 0.661], ["O", 0.0123, 0.1619, 0.5472], ["O", 0.3773, 0.1822, 0.8006], ["Ta", 0.4609, 0.3263, 0.8087], ["O", 0.9757, 0.2195, 0.937], ["O", 0.0531, 0.7103, 0.853], ["O", 0.9103, 0.2149, 0.8449], ["O", 0.6238, 0.3834, 0.6883], ["O", 0.7836, 0.1646, 0.7611], ["O", 0.3341, 0.5077, 0.9647], ["Ta", 0.5765, 0.9679, 0.6266], ["O", 0.7054, 0.4599, 0.5372], ["O", 0.4625, 0.3871, 0.747], ["Ta", 0.9803, 0.7172, 0.7808], ["Ta", 0.666, 0.0328, 0.7496], ["Ta", 0.0852, 0.276, 0.8272], ["O", 0.6284, 0.9226, 0.7004], ["O", 0.5684, 0.9754, 0.5696], ["O", 0.7649, 0.4382, 0.8446], ["O", 0.3451, 0.9932, 0.9685], ["O", 0.6817, 0.7628, 0.4798], ["O", 0.5567, 0.9449, 0.9134], ["Ta", 0.995, 0.208, 0.7294], ["Ta", 0.6053, 0.4982, 0.7403], ["Ta", 0.2706, 0.0419, 0.8203], ["O", 0.4486, 0.7599, 0.9586], ["O", 0.4235, 0.2638, 0.9615], ["O", 0.2339, 0.021, 0.557], ["Ta", 0.5963, 0.9477, 0.854], ["O", 0.9448, 0.4149, 0.5681], ["Nb", 0.7018, 0.4306, 0.9098], ["O", 0.9583, 0.329, 0.7783], ["O", 0.7544, 0.9927, 0.624], ["O", 0.0349, 0.9761, 0.6049], ["O", 0.7959, 0.04, 0.5411], ["O", 0.1738, 0.9073, 0.673], ["O", 0.1554, 0.93, 0.8404], ["O", 0.493, 0.6833, 0.5437], ["O", 0.3165, 0.5962, 0.6648], ["O", 0.7712, 0.8926, 0.7612], ["O", 0.8432, 0.672, 0.8174], ["O", 0.0223, 0.4744, 0.4833], ["O", 0.1551, 0.6533, 0.4505], ["Ta", 0.8687, 0.4387, 0.513], ["O", 0.3185, 0.5189, 0.5848], ["O", 0.9581, 0.0417, 0.7224], ["O", 0.5793, 0.2147, 0.5367], ["O", 0.938, 0.3125, 0.6874], ["O", 0.2165, 0.2252, 0.4829], ["O", 0.6153, 0.137, 0.9889], ["O", 0.8267, 0.314, 0.4738], ["Ta", 0.3944, 0.8908, 0.9264], ["O", 0.5413, 0.1474, 0.7276], ["O", 0.1223, 0.1737, 0.7784], ["Ta", 0.6844, 0.6172, 0.8305], ["O", 0.6259, 0.6251, 0.989], ["O", 0.0979, 0.5986, 0.7827], ["O", 0.1955, 0.3161, 0.9337], ["O", 0.5419, 0.5527, 0.6179], ["O", 0.1385, 0.6297, 0.9864], ["O", 0.7233, 0.6839, 0.5728], ["Ta", 0.0722, 0.8476, 0.8906], ["O", 0.4054, 0.348, 0.8647], ["O", 0.7954, 0.0338, 0.9527], ["O", 0.029, 0.4266, 0.8627], ["O", 0.6879, 0.1209, 0.4608], ["O", 0.0091, 0.7879, 0.9451], ["O", 0.0648, 0.0037, 0.4756], ["Ta", 0.695, 0.636, 0.6284], ["O", 0.7414, 0.2585, 0.9045], ["O", 0.7794, 0.763, 0.6598], ["O", 0.9722, 0.9882, 0.8908], ["O", 0.2764, 0.7796, 0.5966], ["O", 0.8845, 0.6883, 0.732], ["O", 0.3432, 0.8477, 0.4489], ["O", 0.4879, 0.9999, 0.4868], ["O", 0.1866, 0.166, 0.8567], ["Ta", 0.8879, 0.0617, 0.5908], ["O", 0.8757, 0.8791, 0.4492], ["O", 0.143, 0.1545, 0.7013], ["O", 0.6185, 0.7834, 0.842], ["O", 0.7885, 0.4664, 0.96], ["O", 0.5437, 0.4284, 0.9238], ["Ta", 0.3548, 0.384, 0.9242], ["O", 0.0586, 0.8584, 0.7606], ["O", 0.5524, 0.5066, 0.8069], ["Ta", 0.1383, 0.104, 0.516], ["Ta", 0.6259, 0.0745, 0.5169], ["O", 0.8263, 0.5969, 0.4936], ["O", 0.3979, 0.9711, 0.8577], ["Ta", 0.9309, 0.3834, 0.6276], ["O", 0.2359, 0.8339, 0.9101], ["O", 0.3802, 0.3783, 0.4515], ["O", 0.0966, 0.4347, 0.6378], ["O", 0.8742, 0.2206, 0.6148], ["O", 0.6308, 0.6207, 0.6936], ["O", 0.682, 0.6032, 0.8898], ["O", 0.271, 0.9798, 0.7624], ["Nb", 0.2704, 0.4622, 0.6382], ["Ta", 0.7938, 0.3004, 0.8061], ["O", 0.5524, 0.5422, 0.4744], ["Ta", 0.5107, 0.2594, 0.6833], ["Ta", 0.6556, 0.6196, 0.5158], ["O", 0.2644, 0.5349, 0.883], ["O", 0.6182, 0.2596, 0.8153], ["O", 0.1497, 0.1166, 0.9798], ["O", 0.7399, 0.031, 0.863]]}, "definitions": "The barrier for holes is the channel's valence edge less the insulator's, and that for electrons is the insulator's conduction edge less the channel's. By our own rule, the glass's valence edge passes over one filled level for every 20 anions, which in oxides usually puts it 0.2 to 0.7 eV under the highest, and with nitrogen can put it further. Its conduction edge passes over up to as many empty levels that are spread over fewer than ten atoms.", "run_times": ["r²SCAN and HSE06 on the channel's crystal in our DFT code (8 atoms): 26 s on 16 vCPUs (Intel Xeon).", "melt, quench and vibrations of the glass with PET-MAD, 6 runs (98 atoms): 965 to 2,458 s each on 4 vCPUs (AMD EPYC, Intel Xeon).", "r²SCAN relaxation of the glass in our DFT code, 6 runs (98 atoms): 195 to 579 s each on 16 vCPUs (AMD EPYC, Intel Xeon).", "levels of the glass in our DFT code, once with HSE06 and twice with dielectric-dependent PBE0, 6 runs (98 atoms): 255 to 442 s each on 16 vCPUs (AMD EPYC, Intel Xeon).", "melt and quench of the insulator on the channel with PET-MAD, 10 runs (209 atoms): 498 to 1,234 s each on 16 vCPUs (AMD EPYC, Intel Xeon).", "r²SCAN relaxation of the stack in our DFT code, 10 runs (209 atoms): 103 to 604 s each on 16 vCPUs (AMD EPYC, Intel Xeon)."]}